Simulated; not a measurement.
{"reaction": "[HfF₂(OH)₂(H₂O)₂] + HF ⇌ [HfF₃(OH)(H₂O)₂] + H₂O", "what": "Exchange of hydroxide, oxide or water for HF, to give Hf(IV) with 3 × fluoride, at a net charge of 0", "ligand": {"name": "fluoride", "as_a_neutral_molecule": "HF", "SMILES_without_its_movable_protons,_and_with_its_donors_numbered": "[F-:1]"}, "about": "An equilibrium in water at 25 °C and infinite dilution, of the sort that decides what wet etches, cleans and polishes dissolve and keep in solution. A complex here has one central atom, and is given in its lowest form found, with whatever number of bound waters that has. Ions and ligands are crossed to fill series, so many of these species would really precipitate, polymerise or react further, or form too slowly to be seen, and none of that is considered.", "series": ["Exchange of hydroxide, oxide or water for HF, to give M(IV) with 3 × fluoride, at a net charge of 0", "Exchange of hydroxide, oxide or water for L, with a charge of 0, to give Hf(IV) with 3 × L, at a net charge of 0", "Exchange of hydroxide, oxide or water for HF, to give Hf(IV) with n × fluoride, at a net charge of 0", "Exchange of hydroxide, oxide or water for HF, to give Hf(IV) with 3 × fluoride, at a net charge of q"], "method": {"solvent": "There are two models of the water, both inside a continuum. The fuller one gives each solute 12 explicit outer waters, beyond any that are bound to its centre. The other has no outer waters. The continuum has no hydrogen bonds, and hydrates small or highly charged ions too weakly, so without outer waters a reaction that neutralises charge is often too favourable by many powers of ten.", "structures": "The learned potential OrbMol-v2, with a cheap continuum and corrections from DFT, searched the number of bound waters, the donors, the protons' places, the shape and the conformation. The lowest forms were then relaxed in B3LYP-D4 by PySCF, in C-PCM water with SMD's radii, with def2-SVP on H to F, def2-TZVP on heavier atoms (less the main groups' f functions), and diffuse functions on N, chalcogens and halogens. They were ranked by their free energy in ωB97M-V, the main method, less 8 kJ/mol for each bound water, which is our estimate of its gain from outer waters. The lowest was given outer waters, as were any close second and any likely form with one or two more bound waters, which may last only among outer ones. The lowest of those was then taken, by that method and the potential's vibrations, or by DFT's own where those were in doubt. It's used in every method. The model with no outer waters uses the form from which that cluster was begun, which needn't be its own lowest. Except under its clusters, a species is described below as it is with no outer waters.", "outer_waters": "The learned potential searched about 250 arrangements of the outer waters on that form, and B3LYP-D4 relaxed the whole of the likeliest cluster in which the solute keeps its protons and ligands. Its vibrations are from one-sided differences of DFT's forces, less the potential's estimate of their anharmonic error. A solute X has the chemical potential of X(H₂O)₁₂, less that of (H₂O)₁₂ at a twelfth of the liquid's concentration. One minimum so stands for the liquid's many arrangements. Bound waters may come off as it relaxes, which leaves more than 12 outer ones, and those further ones are subtracted at water's own chemical potential. The solute's conformation isn't searched again among the waters, so it may keep an inner hydrogen bond that they would really open. A free ligand, or an ion with only water's ligands, usually has the mean of two or three independent searches. Any CCSD(T) value with outer waters is ωB97M-V's, plus what CCSD(T) changes in the reaction without them, in which each proton is for this counted as H₃O⁺ less H₂O. There is none if a species has another form among the waters.", "free_energies": "All methods share the terms for nuclear motion: a rigid rotor with B3LYP-D4's unscaled harmonic vibrations, from differences of its forces, with Grimme's free-rotor entropy for modes under about 100 cm⁻¹. Small imaginary wavenumbers, which waters' nearly free turns often give, count as real. The terms include the spin's multiplicity and the symmetry number, which for a complex and its clusters is that of its donors on the nearest ideal polyhedron, halved if it's chiral and its ligand isn't. A linear complex has the whole molecule's, if that is larger. Other forms, conformers and orbital degeneracy aren't counted. Solutes are at 1 mol/L, and water is the pure liquid.", "stand_ins": "So it searched again, with a closed-shell element standing in for the centre, for the outer waters of [HfF₂(OH)₂(H₂O)₂], and for the outer waters of [HfF₃(OH)(H₂O)₂]. DFT relaxed both results with the real element, and the second was taken if it was clearly lower or a new form.", "energies": "Final energies are single points by PySCF, in the def2-TZVPD basis with density fitting, in SMD's continuum of water at 25 °C, with SMD18's radii for Br and I and at least 2 Å for each metal. Elements past Kr have def2's scalar-relativistic core potentials, and there is no other relativity, no spin–orbit coupling and no counterpoise correction. The second continuum is C-PCM, with 1.2 times the van der Waals radii (1.32 Å for H, and at least 2.4 Å for metals) and no surface tensions. The values in a vacuum are on the same structures. There most ions with two or more negative charges don't bind their last electrons, which only the basis holds in. CCSD(T) is a composite estimate of its basis limit in a vacuum, with ωB97M-V's solvation energy added: Hartree–Fock in quadruple zeta, MP2's correlation extrapolated from triple and quadruple zeta (both by PySCF), and Psi4's DLPNO-CCSD(T) less its local MP2 in triple zeta, with its normal cut-offs, but for a tight one on pairs and looser ones on triples. The bases are jun-cc-pV(n+d)Z for H, B to F and Al to Cl, cc-pwCVnZ for the d block, and aug-cc-pwCVnZ less its highest diffuse shell for the heavier p block, with core potentials from Cu on. The d block's outer cores and the heavier p block's d shells are correlated, and other cores are frozen. On 14 small reactions of ours, the local approximation was 0.014 eV (0.6% of their mean size) from canonical CCSD(T) on average, and at most 0.04 eV (3%), and bound every complex a little too weakly.", "water": "With outer waters, a water molecule's chemical potential is the step from (H₂O)₁₂ to (H₂O)₁₃, by the means of about 16 searches of each. Without them, it's that of one molecule in the continuum, at 55.34 mol/L.", "properties": "Charges, spins and Wiberg's bond orders are of ωB97M-V's orbitals in SMD, in intrinsic atomic orbitals that are built on the free atoms' Hartree–Fock orbitals. The frontier levels are that calculation's too, where the lowest empty one is often a diffuse state, and the dipole is about the centre of mass.", "tests": "Of 464 species that were searched again with twice the starts, 13 came out over 14 kJ/mol lower with outer waters, which is 2.5 powers of ten in a constant, and 13 as much higher. The largest fall was 25 kJ/mol. Of 925 searches of outer waters on ions that had several, 1 ended over 25 kJ/mol above their middle one, or the lower of two. Such a stray is left out, but wouldn't be noticed in a complex with a ligand, which nearly always has only one. In 189 reactions with no outer waters, ωB97M-V/def2-QZVPPD was 2.9 kJ/mol from the main method on average (4.2% of their free energies' mean size). In 189 reactions with no outer waters, ωB97M-V by Psi4 was 0.9 kJ/mol from the main method on average (1.3% of their free energies' mean size).", "runs": "The runs below include those on rival forms, whose warnings needn't apply to the forms that are used."}, "results": [{"model": "with 12 outer waters", "equation": "[HfF₂(OH)₂(H₂O)₂] + HF ⇌ [HfF₃(OH)(H₂O)₂] + H₂O", "known_error": "We found too few measured constants of this sort to check it. As a rough guide, this is the check of our binding constants. Against 553 binding constants that were measured, or follow from measured constants, ωB97M-V's values with 12 outer waters were 2.5 powers of ten off on average (50% of their mean size), with a mean error of +1.8.", "scatter": "Independent searches of one solute's outer waters scatter by about 6 kJ/mol, which here is a standard deviation of about 1.5 in the value.", "log₁₀ K of exchange": {"ωB97M-V": 10.1, "PBE0-D3(BJ)": 9.3, "r²SCAN-D4": 8.7, "CCSD(T)": 10.3}, "agreement": "The 4 methods agree in sign, and span 1.6, or 16% of ωB97M-V's value. They share the structures and the model of the water, whose errors aren't in that spread."}, {"model": "with no outer waters", "equation": "[HfF₂(OH)₂(H₂O)₂] + HF ⇌ [HfF₃(OH)(H₂O)₂] + H₂O", "known_error": "We found too few measured constants of this sort to check it. As a rough guide, this is the check of our binding constants. Against 553 binding constants that were measured, or follow from measured constants, ωB97M-V's values with no outer waters were 9.3 powers of ten off on average (185% of their mean size), with a mean error of +9.3.", "log₁₀ K of exchange": {"ωB97M-V": 10.0, "PBE0-D3(BJ)": 9.9, "r²SCAN-D4": 10.4, "LC-ωPBE-D3(BJ)": 10.6, "CCSD(T)": 10.2}, "agreement": "The 5 methods agree in sign, and span 0.7, or 7% of ωB97M-V's value. They share the structures and the model of the water, whose errors aren't in that spread.", "in_another_continuum": {"ωB97M-V in C-PCM": 9.5}}], "free_energy's_parts_kJ_per_mol": {"ωB97M-V energy in a vacuum": -44.4, "ωB97M-V SMD solvation": -26.8, "B3LYP-D4 nuclear motion, with spin and symmetry": 13.8, "total with no outer waters": -57.4, "ωB97M-V change to the model with outer waters": -0.5, "total with 12 outer waters": -57.9}, "species": [{"species": "[HfF₂(OH)₂(H₂O)₂]", "spin": "singlet", "coordination_number": 6, "shape": "distorted octahedral", "opposite_each_other": ["F and F", "H₂O and OH", "H₂O and OH"], "bonds_to_the_centre": [{"donor": "F", "B3LYP-D4_lengths_Å": [2.009, 2.009], "ωB97M-V_bond_orders": [0.62, 0.62]}, {"donor": "OH", "B3LYP-D4_lengths_Å": [1.993, 1.994], "ωB97M-V_bond_orders": [0.87, 0.87]}, {"donor": "H₂O", "B3LYP-D4_lengths_Å": [2.335, 2.337], "ωB97M-V_bond_orders": [0.3, 0.3]}], "ωB97M-V_charges_e": {"Hf": 1.79, "F, on average": -0.61, "H₂O, on average": 0.18, "OH, on average": -0.46}, "most_positive_proton": {"on": "O", "ωB97M-V_charge_e": 0.44, "B3LYP-D4_bond_length_Å": 0.971}, "ωB97M-V_levels_eV": {"highest filled": -11.146, "lowest empty": 0.607}, "ωB97M-V_dipole_D": 12.24, "ωB97M-V_SMD_solvation_energy_kJ_per_mol": -159.9, "CCSD_T1_diagnostic": 0.0148, "B3LYP-D4_zero_point_energy_kJ_per_mol": 195.5, "symmetry_number": 2, "searched": {"relaxations by the learned potential": 264, "constitutions ranked by DFT": 14, "forms that DFT began to relax": 7}, "forms_compared_with_outer_waters": {"about": "Each is from its own search, and as DFT left it. Their free energies are by ωB97M-V and the learned potential's vibrations, and are unsure by about 10 kJ/mol. ", "forms": [{"form": "[HfF₂(OH)₂(H₂O)₂]", "spin": "singlet", "shape": "octahedral", "donors": {"F": 2, "H₂O": 2, "OH": 2}, "free_energy_kJ_per_mol": 0}, {"form": "[HfF₂(OH)₂(H₂O)₄]", "spin": "singlet", "shape": "dodecahedral", "donors": {"F": 2, "H₂O": 4, "OH": 2}, "free_energy_kJ_per_mol": 26}]}, "its_clusters_with_outer_waters": [{"hydrogen_bonds_given_to_the_outer_waters": 6, "hydrogen_bonds_taken_from_them": 5, "ωB97M-V_charge_on_them_e": 0.2, "B3LYP-D4_bonds_to_the_centre_Å": {"F": [2.029, 2.052], "OH": [1.976, 2.032], "H₂O": [2.229, 2.366]}, "ωB97M-V_chemical_potential_less_that_with_no_outer_waters_kJ_per_mol": -5.9}]}, {"species": "HF", "spin": "singlet", "most_positive_proton": {"on": "F", "ωB97M-V_charge_e": 0.511, "B3LYP-D4_bond_length_Å": 0.936}, "ωB97M-V_most_negative_donor's_charge_e": -0.51, "ωB97M-V_levels_eV": {"highest filled": -14.327, "lowest empty": 2.126}, "ωB97M-V_dipole_D": 2.17, "ωB97M-V_SMD_solvation_energy_kJ_per_mol": -17.9, "CCSD_T1_diagnostic": 0.01, "B3LYP-D4_zero_point_energy_kJ_per_mol": 23.4, "symmetry_number": 1, "searched": {"relaxations by the learned potential": 88, "constitutions ranked by DFT": 1, "forms that DFT began to relax": 1}, "its_clusters_with_outer_waters": [{"hydrogen_bonds_given_to_the_outer_waters": 1, "hydrogen_bonds_taken_from_them": 2, "ωB97M-V_charge_on_them_e": 0.17, "ωB97M-V_chemical_potential_less_that_with_no_outer_waters_kJ_per_mol": -12.1}, {"hydrogen_bonds_given_to_the_outer_waters": 1, "hydrogen_bonds_taken_from_them": 1, "ωB97M-V_charge_on_them_e": 0.16, "ωB97M-V_chemical_potential_less_that_with_no_outer_waters_kJ_per_mol": -9.1}, {"hydrogen_bonds_given_to_the_outer_waters": 1, "hydrogen_bonds_taken_from_them": 2, "ωB97M-V_charge_on_them_e": 0.17, "ωB97M-V_chemical_potential_less_that_with_no_outer_waters_kJ_per_mol": -8.6}]}, {"species": "[HfF₃(OH)(H₂O)₂]", "spin": "singlet", "coordination_number": 6, "shape": "octahedral", "opposite_each_other": ["F and H₂O", "F and H₂O", "F and OH"], "bonds_to_the_centre": [{"donor": "F", "B3LYP-D4_lengths_Å": [1.98, 1.981, 2.008], "ωB97M-V_bond_orders": [0.69, 0.69, 0.62]}, {"donor": "OH", "B3LYP-D4_lengths_Å": [1.994], "ωB97M-V_bond_orders": [0.84]}, {"donor": "H₂O", "B3LYP-D4_lengths_Å": [2.288, 2.289], "ωB97M-V_bond_orders": [0.33, 0.33]}], "ωB97M-V_charges_e": {"Hf": 1.84, "F, on average": -0.59, "H₂O, on average": 0.19, "OH": -0.47}, "most_positive_proton": {"on": "O", "ωB97M-V_charge_e": 0.445, "B3LYP-D4_bond_length_Å": 0.971}, "ωB97M-V_levels_eV": {"highest filled": -11.281, "lowest empty": 0.611}, "ωB97M-V_dipole_D": 15.21, "ωB97M-V_SMD_solvation_energy_kJ_per_mol": -173.8, "CCSD_T1_diagnostic": 0.015, "B3LYP-D4_zero_point_energy_kJ_per_mol": 169.8, "symmetry_number": 1, "searched": {"relaxations by the learned potential": 352, "constitutions ranked by DFT": 16, "forms that DFT began to relax": 9}, "other_forms": [{"form": "[HfF₃(OH)(H₂O)₄]", "spin": "singlet", "shape": "dodecahedral", "donors": {"F": 3, "H₂O": 4, "OH": 1}, "free_energy_above_it_with_no_outer_waters_kJ_per_mol": {"ωB97M-V": 34.1, "PBE0-D3(BJ)": 48.0, "r²SCAN-D4": 32.4, "LC-ωPBE-D3(BJ)": 49.3}}, {"form": "[HfF₃(OH)(H₂O)₃]", "spin": "singlet", "shape": "capped octahedral", "donors": {"F": 3, "H₂O": 3, "OH": 1}, "free_energy_above_it_with_no_outer_waters_kJ_per_mol": {"ωB97M-V": 28.6, "PBE0-D3(BJ)": 33.7, "r²SCAN-D4": 26.2, "LC-ωPBE-D3(BJ)": 36.0}}], "B3LYP-D4_harmonic_wavenumbers_cm⁻¹": "73 83 97 126 130 140 158 162 174 177 184 193 210 215 273 311 326 491 514 526 530 540 598 1559 1562 3751 3753 3830 3830 3872", "B3LYP-D4_atoms_Å": "Hf 0.000 0.000 0.000; F -1.602 -0.972 0.641; F -0.970 1.280 -1.205; F 0.437 -1.325 -1.406; O -0.481 1.673 1.485; O 1.302 -0.597 1.387; O 1.734 1.306 -0.728; H 0.071 1.813 2.271; H -0.798 2.546 1.200; H 1.977 -0.217 1.961; H 1.595 2.151 -1.185; H 2.538 1.400 -0.192", "forms_compared_with_outer_waters": {"about": "Each is from its own search, and as DFT left it. Their free energies are by ωB97M-V and the learned potential's vibrations, and are unsure by about 10 kJ/mol. ", "forms": [{"form": "[HfF₃(OH)(H₂O)₂]", "spin": "singlet", "shape": "octahedral", "donors": {"F": 3, "H₂O": 2, "OH": 1}, "free_energy_kJ_per_mol": 0}, {"form": "[HfF₃(OH)(H₂O)₄]", "spin": "singlet", "shape": "dodecahedral", "donors": {"F": 3, "H₂O": 4, "OH": 1}, "free_energy_kJ_per_mol": 17}]}, "its_clusters_with_outer_waters": [{"hydrogen_bonds_given_to_the_outer_waters": 5, "hydrogen_bonds_taken_from_them": 4, "ωB97M-V_charge_on_them_e": 0.21, "B3LYP-D4_bonds_to_the_centre_Å": {"F": [2.012, 2.013, 2.042], "OH": [2.005], "H₂O": [2.203, 2.205]}, "ωB97M-V_chemical_potential_less_that_with_no_outer_waters_kJ_per_mol": -25.4}], "the_first_cluster's_B3LYP-D4_atoms_Å": "Hf 0.000 0.000 0.000; F -1.829 -0.660 0.517; F -0.746 0.866 -1.692; F 0.422 -1.746 -0.910; O -0.439 1.960 0.906; O 0.932 -0.433 1.722; O 1.900 0.815 -0.769; H 0.026 2.247 1.747; H -0.721 2.783 0.423; H 1.551 0.114 2.244; H 1.963 1.709 -1.233; H 2.746 0.691 -0.254; O 2.801 -2.681 -1.845; H 1.929 -2.333 -1.559; H 3.051 -2.135 -2.607; O 2.414 -2.672 2.306; H 3.137 -2.613 1.643; H 1.801 -1.940 2.048; O -1.018 4.246 -0.357; H -1.856 4.706 -0.201; H -0.984 4.031 -1.322; O 3.390 -1.319 4.479; H 3.087 -1.892 3.727; H 4.315 -1.565 4.630; O 4.146 0.444 0.636; H 4.925 0.906 0.291; H 4.333 -0.526 0.536; O 2.088 3.179 -1.903; H 2.015 3.777 -1.121; H 1.234 3.294 -2.374; O 0.806 2.637 3.140; H 1.651 2.125 3.169; H 1.055 3.568 3.248; O 3.007 1.034 3.091; H 3.509 0.880 2.259; H 3.200 0.251 3.662; O -0.547 3.246 -2.831; H -0.710 2.314 -2.553; H -1.000 3.368 -3.679; O 1.628 4.751 0.348; H 0.658 4.696 0.199; H 1.787 4.176 1.113; O -3.784 1.281 0.830; H -3.112 0.577 0.730; H -3.265 2.067 1.059; O 4.346 -2.233 0.331; H 5.192 -2.702 0.268; H 3.854 -2.429 -0.511"}], "run_times": ["a search by a learned potential (OrbMol-v2, with a cheap continuum), with single points by B3LYP-D4 in C-PCM water in PySCF, 4 runs (2 to 19 atoms): 18 to 326 s each on 8 vCPUs (AMD EPYC).", "relaxation of the likeliest forms by B3LYP-D4 in C-PCM water, in PySCF, 3 runs (13 to 19 atoms): 48 to 507 s each on 8 vCPUs (AMD EPYC, Intel Xeon).", "a search by a learned potential (OrbMol-v2, with a cheap continuum), with single points and forces by B3LYP-D4 in C-PCM water in PySCF, 2 runs (18 to 19 atoms): 247 to 273 s each on 8 vCPUs (AMD EPYC).", "relaxation of the likeliest forms by B3LYP-D4 in C-PCM water, in PySCF, 2 runs (2 to 3 atoms): 16 to 17 s each on 4 vCPUs (AMD EPYC).", "vibrations by B3LYP-D4 in C-PCM water, in PySCF, 3 runs (2 to 12 atoms): 5 to 419 s each on 4 vCPUs (AMD EPYC).", "def2-TZVPD single points in PySCF, in four functionals in SMD water, and in ωB97M-V also in C-PCM and a vacuum, 11 runs (2 to 18 atoms): 9 to 389 s each on 4 vCPUs (AMD EPYC, Intel Xeon).", "vibrations by B3LYP-D4 in C-PCM water, in PySCF, 3 runs (13 to 18 atoms): 149 to 300 s each on 16 vCPUs (AMD EPYC, Intel Xeon).", "a search for forms with more bound waters by a learned potential (OrbMol-v2, with a cheap continuum), with single points by B3LYP-D4 in C-PCM water in PySCF (19 atoms): 77 s on 8 vCPUs (AMD EPYC).", "a search of outer waters by a learned potential (OrbMol-v2, with a cheap continuum), 7 runs (38 to 55 atoms): 374 to 1,206 s each on 32 vCPUs (AMD EPYC, Intel Xeon).", "relaxation with outer waters by B3LYP-D4 in C-PCM water, in PySCF, 11 runs (38 to 55 atoms): 313 to 959 s each on 16 vCPUs (AMD EPYC, Intel Xeon).", "a search of outer waters by a learned potential (OrbMol-v2, with a cheap continuum), with a closed-shell stand-in for the centre, 4 runs (48 to 55 atoms): 1,012 to 1,519 s each on 32 vCPUs (AMD EPYC).", "def2-TZVPD single points in PySCF, in three functionals in SMD water, 3 runs (48 to 54 atoms): 898 to 1,260 s each on 16 vCPUs (AMD EPYC, Intel Xeon).", "def2-TZVPD single points in PySCF, in three functionals in SMD water (55 atoms): 696 s on 32 vCPUs (AMD EPYC).", "vibrations with outer waters by B3LYP-D4 in C-PCM water, in PySCF, 7 runs (38 to 49 atoms): 856 to 1,709 s each on 32 vCPUs (AMD EPYC, Intel Xeon).", "def2-TZVPD single points in PySCF, in three functionals in SMD water, 3 runs (38 atoms): 551 to 857 s each on 8 vCPUs (AMD EPYC, Intel Xeon)."]}